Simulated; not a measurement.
{"property": "capture of carriers at a defect's level", "host": "hexagonal La₂O₃", "formula": "La2O3", "space_group": "P-3m1", "defect": "Zn on a site of La", "symbol": "Zn_La", "level": "(-2/-3)", "series": ["Capture at the levels of Zn_La in hexagonal La₂O₃", "Capture at the (-2/-3) level of Zn_La in hexagonal La₂O₃, alone and with a neighbouring defect", "Capture at the (-2/-3) level of defects on a site of La in hexagonal La₂O₃", "Capture at the (-2/-3) level of Zn on a cation's site, in several hosts"], "method": "Every value is calculated by DFT, and not measured, in our plane-wave PAW DFT code. Each is under its method's name: the screened hybrid HSE06; DD-r²SCAN, which is r²SCAN with a share of 1/ε∞ = 0.225 of unscreened exact exchange; the middle-range hybrid HISS; or plain r²SCAN, whose gap is too narrow. The cell has 120 sites, on r²SCAN's lattice, with one mean-value k-point and smooth cutoffs centred on 510 eV (HSE06 and HISS) and 540 eV (DD-r²SCAN and r²SCAN). Each charge's start came from a search of many sites, shapes and spins in r²SCAN and HSE06. HSE06 relaxed those starts. To find two states that a downhill path joins, one charge's structure is then given the other charge and relaxed. Each method relaxed both states at those spins, and followed each along the line through the minima, with closed shells kept unpolarised. Lower electronic states were searched for at both minima's structures, and not at the other points. The points take a looser SCF tolerance than the default, which moved a test's energy by under 0.2 meV. Where the carrier leaves its orbital on the defect, the difference of the two curves is extended as a straight line. Levels have Kumagai and Oba's correction (Phys. Rev. B 89, 195205), and count from that method's own band edges. The ions beyond the cell are added, as a second vibration that a point charge displaces, to the relaxation energies, Huang–Rhys factors, light, barriers and cross-sections. Cross-sections follow Alkauskas, Yan and Van de Walle (Phys. Rev. B 90, 075202), on each method's anharmonic curves. All take HSE06's electron–phonon coupling with the bands within 26 meV of the edge, uncorrected for the cell's charge, and a point charge's Sommerfeld factor at HSE06's harmonic mean mass. That analysis is by our own code. There is no spin–orbit coupling, dispersion term, vibrational entropy or narrowing of the gap by vibrations.", "lab_check": {"result": "This kind missed most of the marks that were set before it was compared with measurements. Only its levels passed. The figures are HSE06's, mostly for Si, Ge and GaN, and no gate oxide or silicon nitride was checked.", "levels": "Passed in HSE06 and DD-r²SCAN, and missed in the other two. 55 of 57 were found, and missed by 0.13 eV on average (10% of the gap), and by up to 0.67. DD-r²SCAN's missed by 0.13, HISS's by 0.18 and r²SCAN's by 0.28. Differences within a host missed by 0.14 eV, which is 90% of their mean size, though those over 0.2 eV had the right sign in 93% of pairs. The only three in oxides (Ga₂O₃ and ZnO) were all about 0.4 eV too shallow (34 to 71% of their depth). HSE06's gaps of GaN and AlN are 8% too narrow, and the other hybrids' 5 to 16% too wide. Oxides' gaps may be further off.", "relaxation_energies": "Missed. 20 were too large by 0.17 eV on average (53% of the measured mean), as an offset and not a factor, and the other hybrids' were larger still. In GaN about 0.07 eV of that comes from how the measured ones are defined. Changes within a host were good to 28%, and those over 0.1 eV had the right sign in 96% of pairs. Ten phonon energies were 37% too low, largely as they leave out the ions beyond the cell.", "light": "Missed. All 16 energies were too low, by 0.45 eV on average (17%; DD-r²SCAN's missed by 12% and HISS's by 11%) and by up to 1.3 in ZnO, though changes over 0.2 eV within a host all had the right sign. Ten widths in GaN were within 11% on average, but their order was unreliable.", "cross_sections": "Missed badly. 30 of 44 got a value. The 16 that release under three times their relaxation energy were off by a median factor of 10, and by up to 10⁵. The other 14 were off by a median factor of about 6,000, and by up to 10¹⁰ or more, nearly all too low, as were all 7 at attractive centres.", "barriers": "Missed. The cross-sections' own had a value for only 11, which missed by 0.02 eV on average, or as much as their size. Of the 16 classical barriers on the curves, 8 were under 0.1 eV, and the rest were 0.12 to 2.3 eV. So a high barrier or a small cross-section here doesn't show that the real capture is slow."}, "known_error": "A random sample, of 69 levels of 25 defects, was repeated in HSE06 in a cell about twice as large, at one k-point. In gaps over 2 eV the levels moved by 0.3% of the gap on average, the relaxation energies by 1.5% of their mean and the barriers by 5% of theirs. In narrower gaps those were 1.3%, 7% and 27%, the last mostly in a few cases. Cross-sections typically moved under twofold, but at worst by over 10⁵ (in Ge). By the later, fuller set of those repeats, about one in nine distances between the minima, and one in seven Huang–Rhys factors, moved by 10% or more. Searching 26 crossings in all coordinates changed their barriers by about 20% of their mean, and lowered 5 by over 0.1 eV. In a small cell, VASP's HSE06 repeated 172 sums of the two relaxation energies to 0.3% of their mean in the wider gaps, and to 0.5% in the narrower. In one more it ended in another electronic state, and was 55% higher. A barrier that rests on an extended curve is rough. Searching 47 defects again, with three times the random moves, found a state that was over 0.1 eV lower at 5 of their 154 stable charges (3%), all in oxides.", "definitions": "Q is the mass-weighted distance along the straight line from the higher charge's minimum (x = 0) to the lower's (x = 1). A charge's relaxation energy is its energy at the other's structure above its own minimum. Its phonon energy is from the cell's curvature along Q about that minimum, and its Huang–Rhys factor counts the phonons in its relaxation. A barrier on the curves is the least classical energy at which the two states meet, with the carrier at its band's edge. Tunnelling or a crossing off the line can make a real activation energy far lower, and a repulsive centre's field adds to it. Marcus's is (released − λ)²/4λ, for the mean relaxation energy λ, where the two are within twofold. A capture is inverted if it releases more than the final charge's relaxation energy. Light's energies are vertical ones, between the level and that band's edge. They're given where they lie in the gap and both charges keep the carrier on the defect, and don't show that it glows. A width is at half height, for a Gaussian. It takes one vibration along the line for all those in the cell, and so is narrower than they would give wherever soft and stiff ones both take part. A cross-section is for direct capture by many phonons alone, into one final structure, and is the coefficient over √(3kT/m), with the density-of-states mass. It leaves out capture through excited or hydrogen-like states, other vibrations, Auger capture and light, so a real one can be far larger. The carrier is taken to be in its band, though many oxides trap holes by themselves. A host's atom between the sites, with an empty site beside it, has sometimes just swung aside by about 1 Å, with its bonds whole. A small v is a vacancy.", "notes_with_values_in_HSE06_unless_they_name_another_method": ["In this host HSE06 traps a hole with no defect, about 0.29 eV from its band's edge. So a defect binds one only by as much as its level is deeper than that.", "Some of these results are doubtful; see the notes after them."], "band_gap_eV": {"HSE06": 5.24, "DD-r²SCAN": 6.03, "HISS": 5.89, "r²SCAN": 4.23}, "level_above_valence_band_eV": {"HSE06": 4.22, "DD-r²SCAN": 4.94, "HISS": 4.99, "r²SCAN": 3.64}, "distance_between_the_minima_u½Å": {"HSE06": 5.09, "DD-r²SCAN": 5.03, "HISS": 5.06, "r²SCAN": 4.69}, "longest_move_of_an_atom_Å": {"HSE06": 0.47, "DD-r²SCAN": 0.48, "HISS": 0.47, "r²SCAN": 0.46}, "part_of_each_relaxation_energy_from_ions_beyond_the_cell_eV": 0.31, "states": [{"charge": -2, "net_spin_μB": 1, "structure_in_HSE06": "One Zn lies on a 7-fold site of La, with 3 O at 2.13 to 2.14 Å. Of the host's other atoms, these have drawn together: O–La from 3.68 to 2.62 Å.", "relaxation_energy_eV": {"HSE06": 1.57, "DD-r²SCAN": 1.58, "HISS": 1.72, "r²SCAN": 1.44}, "phonon_energy_meV": {"HSE06": 25, "DD-r²SCAN": 26, "HISS": 26, "r²SCAN": 25}, "Huang_Rhys_factor": {"HSE06": 56.0, "DD-r²SCAN": 54.0, "HISS": 58.0, "r²SCAN": 51.0}}, {"charge": -3, "net_spin_μB": 0, "structure_in_HSE06": "One Zn lies 0.41 Å from a 7-fold site of La, with 7 O at 2.60 to 3.31 Å. Of the host's other atoms, these have drawn together: O–La from 3.68 to 2.67 Å.", "relaxation_energy_eV": {"HSE06": 1.33, "DD-r²SCAN": 1.3, "HISS": 1.38, "r²SCAN": 1.09}, "phonon_energy_meV": {"HSE06": 18, "DD-r²SCAN": 19, "HISS": 19, "r²SCAN": 19}, "Huang_Rhys_factor": {"HSE06": 61.0, "DD-r²SCAN": 58.0, "HISS": 61.0, "r²SCAN": 47.0}}], "electron_capture": {"reaction": "Zn_La(-2) + e⁻ → Zn_La(-3)", "centre": "repulsive", "energy_released_eV": {"HSE06": 1.01, "DD-r²SCAN": 1.09, "HISS": 0.9, "r²SCAN": 0.58}, "barrier_rests_on_an_extended_curve_in": "r²SCAN", "barrier_on_the_curves_eV": {"HSE06": 0.03, "DD-r²SCAN": 0.01, "HISS": 0.06, "r²SCAN": 0.09}, "Marcus's_barrier_eV": {"HSE06": 0.03, "DD-r²SCAN": 0.02, "HISS": 0.07, "r²SCAN": 0.09}, "absorbed_light_that_frees_the_carrier_eV": {"HSE06": 2.58, "DD-r²SCAN": 2.67, "HISS": 2.62, "r²SCAN": 2.03}, "doubts_on_the_cross_section": "The coupling along the line is very weak, as it is where symmetry forbids it, so other vibrations, or a band just past the edge, may carry the capture.", "direct_multiphonon_cross_section_at_300_K_cm²": {"HSE06": 2.1e-20, "DD-r²SCAN": 3.9e-20, "HISS": 5.4e-21, "r²SCAN": 1.5e-21}, "its_range_among_the_hybrids_in_decades": 0.9, "in_HSE06": {"coupling_eV_per_u½Å": 0.0005, "coupling_taken_at": "Zn_La(-3)", "Sommerfeld_factor_at_300_K": 0.0037, "coefficient_at_300_K_cm³_per_s": 2.4e-13, "cross_section_cm²": {"150 K": 3.2e-21, "450 K": 4.8e-20}, "its_activation_energy_near_300_K_eV": 0.06}}, "hole_capture": {"reaction": "Zn_La(-3) + h⁺ → Zn_La(-2)", "centre": "attractive", "energy_released_eV": {"HSE06": 4.22, "DD-r²SCAN": 4.94, "HISS": 4.99, "r²SCAN": 3.64}, "barrier_on_the_curves_eV": {"DD-r²SCAN": "over 2.5", "HISS": "over 2.5"}, "Marcus's_barrier_eV": {"HSE06": 1.33, "DD-r²SCAN": 2.12, "HISS": 1.92, "r²SCAN": 1.12}, "emitted_light_eV": {"HSE06": 2.66, "DD-r²SCAN": 3.36, "HISS": 3.27, "r²SCAN": 2.2}, "its_width_at_0_K_eV": {"HSE06": 0.46, "DD-r²SCAN": 0.46, "HISS": 0.48, "r²SCAN": 0.46}, "doubts_on_the_cross_section": "An attractive centre often captures much faster through its hydrogen-like states.", "direct_multiphonon_cross_section_at_300_K_cm²": {"HSE06": "under 1e-24", "DD-r²SCAN": "under 1e-24", "HISS": "under 1e-24", "r²SCAN": "under 1e-24"}, "in_HSE06": {"coupling_eV_per_u½Å": 0.028, "coupling_taken_at": "Zn_La(-2)", "Sommerfeld_factor_at_300_K": 25.0}}, "agreement_between_methods": {"the_level_lies": {"in the gap's upper half": "HSE06, DD-r²SCAN, HISS and r²SCAN"}, "the_lower_barrier_on_the_curves_is": {"the electron's": "HSE06, DD-r²SCAN, HISS and r²SCAN"}, "the_electron's_capture_is": {"not inverted": "HSE06, DD-r²SCAN, HISS and r²SCAN"}, "the_hole's_capture_is": {"inverted": "HSE06, DD-r²SCAN, HISS and r²SCAN"}, "range_of_λ_among_the_hybrids_as_percent_of_its_mean": 7}, "atoms_in_HSE06": {"orbital_that_takes_the_carrier": "By Löwdin's projections at x = 0.5 and one k-point, which can make like atoms differ, it has 43% on Zn1 (mostly s), 7% on La1 (mostly d), 7% on La3 (mostly d) and 7% on La2 (mostly d), and 2% on the half of the atoms that is furthest from the defect.", "bonds_and_near_distances_that_change_most_Å_from_-2_to_-3": ["O1–Zn1 2.133 → 2.687", "O2–Zn1 2.136 → 2.605", "O3–Zn1 2.137 → 2.603", "La4–O1 2.438 → 2.316", "O1–La5 2.438 → 2.317", "O8–La6 2.868 → 2.756"], "columns": "atom | place at x = 0, in Å from the defect's middle | move to x = 1, in Å | moments at x = 0 and 1, in μB | Bader charges likewise", "nearest_atoms": ["Zn1 | 0.00 0.00 0.00 | 0.00 -0.05 -0.47 | 0.39 0.00 | 0.77 0.15", "O4 | -2.31 1.36 -1.62 | -0.06 0.05 0.03 | 0.03 0.00 | -1.45 -1.45", "O5 | 2.31 1.36 -1.62 | 0.06 0.05 0.03 | 0.03 0.00 | -1.45 -1.45", "O6 | 0.00 -2.73 -1.61 | 0.00 -0.07 0.03 | 0.03 0.00 | -1.45 -1.45", "O7 | 0.00 -0.01 3.37 | 0.00 0.00 -0.08 | 0.00 0.00 | -1.40 -1.41", "La1 | 0.00 2.21 -3.00 | 0.00 0.01 -0.01 | 0.08 0.00 | 2.12 2.11", "La2 | -1.96 -1.15 -3.04 | -0.01 -0.01 0.00 | 0.07 0.00 | 2.12 2.10", "La3 | 1.96 -1.15 -3.04 | 0.01 -0.01 0.00 | 0.07 0.00 | 2.12 2.10", "La4 | -1.93 3.32 -0.03 | -0.03 0.03 0.02 | 0.01 0.00 | 2.13 2.12", "La5 | 1.93 3.32 -0.03 | 0.03 0.03 0.02 | 0.01 0.00 | 2.13 2.12", "O8 | 0.00 4.39 -1.47 | 0.00 0.12 -0.08 | 0.00 0.00 | -1.48 -1.48", "La6 | 1.98 5.67 -3.10 | -0.03 0.01 0.00 | 0.00 0.00 | 2.12 2.12"]}, "curves_in_HSE06": {"columns": "x | Q in u½Å | the cell's energy in eV above its own minimum, of Zn_La(-2) | of Zn_La(-3). Brackets mark a point that the curve leaves out, as one charge's electrons are changing their state there or before it, and a dash one that wasn't obtained.", "points": ["-1.07 | -5.43 | 3.100 | –", "-0.75 | -3.83 | 1.367 | –", "-0.52 | -2.64 | 0.627 | (2.036)", "-0.29 | -1.50 | 0.186 | (1.593)", "0.00 | 0.00 | 0.000 | 1.026", "0.25 | 1.27 | 0.107 | 0.595", "0.50 | 2.55 | 0.384 | 0.267", "0.75 | 3.82 | 0.780 | 0.067", "1.00 | 5.09 | 1.258 | 0.000", "1.36 | 6.94 | 2.045 | 0.135", "1.77 | 9.01 | 3.023 | 0.588", "2.20 | 11.21 | 4.176 | 1.386", "2.67 | 13.60 | 5.592 | 2.587"]}, "host_crystal": {"primitive_cell_Å": ["3.9352 0.0000 0.0000", "-1.9676 3.4080 0.0000", "0.0000 0.0000 6.1270"], "supercell_matrix": [[2, 4, 0], [2, -2, 0], [-1, -2, -2]], "nearest_image_Å": 13.6, "means_over_directions_in_r²SCAN": {"optical_permittivity": 4.45, "static_permittivity": 26.2, "mean_longitudinal_optical_phonon_meV": 64}, "masses_of_one_band_and_valley_in_HSE06": {"electron": {"density_of_states": 1.0, "harmonic_mean": 1.0}, "hole": {"density_of_states": 2.3, "harmonic_mean": 1.9}}}, "notes_on_the_results": {"notes_with_values_in_HSE06_unless_they_name_another_method": ["Zn_La(-2) is never the lowest charge (a negative U), by at least 0.33 eV: -1 and -3 are equal at 4.56 eV from the valence band's edge.", "In r²SCAN the curves leave out one or more points at or between the minima, from where the energy or slope breaks from their trend, so barriers beyond that are less sure."]}, "run_times": ["HSE06 relaxation and search for lower electronic states in our DFT code, 3 runs (120 atoms): 23 to 25 s each on one H100.", "HSE06 in our DFT code: both charges' relaxations, the points of both curves, and the searches for lower electronic states (120 atoms): 160 s on one H100.", "HSE06 relaxation of the perfect supercell, and band edges in the primitive cell, in our DFT code (120 atoms): 19 s on one H200.", "HSE06 electron–phonon couplings with the band edges in our DFT code (120 atoms): 184 s on one H100.", "DD-r²SCAN in our DFT code: both charges' relaxations, the points of both curves, and the searches for lower electronic states (120 atoms): 309 s on one H100.", "DD-r²SCAN relaxation of the perfect supercell, and band edges in the primitive cell, in our DFT code (120 atoms): 19 s on one H200.", "HISS in our DFT code: both charges' relaxations, the points of both curves, and the searches for lower electronic states (120 atoms): 200 s on one H100.", "HISS relaxation of the perfect supercell, and band edges in the primitive cell, in our DFT code (120 atoms): 31 s on one H200.", "r²SCAN in our DFT code: both charges' relaxations, the points of both curves, and the searches for lower electronic states (120 atoms): 1,830 s on 32 vCPUs (AMD EPYC 9755).", "r²SCAN relaxation of the perfect supercell, and band edges in the primitive cell, in our DFT code (120 atoms): 18 s on 32 vCPUs (AMD EPYC)."]}